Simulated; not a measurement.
{"formula": "Na2Sb(SO4)F3", "space_group": "Cmce", "property": "spin–orbit splittings at the band edges", "method": {"name": "r²SCAN with spin–orbit coupling", "program": "dft", "known_error": "In our tests on 11 semiconductors with no atom heavier than tellurium, r²SCAN's split-off energies were typically 5% under the measured ones (in Carrier and Wei, arXiv:cond-mat/0403409), while its gaps are usually too narrow, and its spin splittings have had only one test against measurement (Sakano et al., arXiv:1205.3005)."}, "notes": ["The bands, and so the gap, were made self-consistent with spin–orbit coupling, with no atom moved.", "The crystal has an inversion, which with time reversal keeps every level twofold, so no band's spins are split.", "Coordinates of k are in the reciprocal axes of the conventional cell.", "The remaining notes are on the crystal's structure and ground state.", "The gap in r²SCAN is typically 20 to 30% too narrow, by our tests."], "values": {"r²SCAN_gap_without_the_coupling_eV": 5.09, "r²SCAN_gap_with_the_coupling_eV": 5.04, "valence_top_at": "zone-boundary point k = (1, 0, 0)", "conduction_bottom_at": "near k = (0, 0.33, 0)", "valence_spin_splitting_meV": 0, "valence_spin_splitting_coefficient_α_eV_Å": 0, "conduction_spin_splitting_meV": 0, "conduction_spin_splitting_coefficient_α_eV_Å": 0}, "structure": {"cell": {"a": 15.024, "b": 7.131, "c": 11.086}, "sites": [["Na", "8d", 0.1175, 0, 0], ["Na", "8e", 0.25, 0.2194, 0.25], ["Sb", "8f", 0, 0.1102, 0.3358], ["S", "8d", 0.3166, 0, 0], ["O", "16g", 0.1249, 0.165, 0.4764], ["O", "16g", 0.2398, 0.0346, 0.6065], ["F", "8f", 0, 0.1212, 0.8825], ["F", "16g", 0.0925, 0.1904, 0.2192]], "relaxed_in": "r²SCAN", "starting_structure": "a measured one from the Crystallography Open Database"}, "ground_state": {"method": "r²SCAN", "program": "dft", "energy_above_hull_meV_per_atom": 0, "magnetic_order": "none"}, "notes_on_the_results": {"notes": ["Without the coupling, neither edge is a threefold level that lies clear of the other bands, so no split-off energy is given."]}, "run_times": {"this_property": ["r²SCAN+SOC single point with band energies (44 atoms, 16 k-points, with a search for the band edges over many further k-points): 38 s on 16 vCPUs (AMD EPYC)."]}}